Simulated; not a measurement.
{"formula": "Ca3Ir2Zn9", "space_group": "Immm", "property": "relaxed structure and formation energy", "method": {"name": "r²SCAN", "program": "dft", "known_error": "On alloys and other crystals with few anions or none in our tests, it missed measured formation enthalpies by 0.05 eV per atom and volumes by 1.5% on average. Its competing phases and elements may have used any of our builds. Put on one zero, their energies agreed within 0.13 meV per atom in nine of ten, but about one magnetic run in fifty ended in another state."}, "notes": ["A learned potential took the relaxation's first steps, and DFT finished it. No distortion of lower symmetry was looked for, except any that an order of spins or orbitals brings, so the crystal may be unstable against one.", "The values with spin–orbit coupling rest on a further run, with no atom moved. All the others leave it out.", "The hull is built from a list of measured and predicted phases of these elements, in the same method. Most of those were relaxed by a learned potential and then loosely by DFT, which in a few left the potential's cell as it was.", "In our tests the cohesive energies of 22 transition metals missed by 0.4 eV per atom on average, and a compound carries its elements' errors in proportion.", "The states at the Fermi level are averaged over about 0.1 eV.", "A label such as Ca1 counts that element's sites, in the structure's order.", "The formation energy is relative to fcc Ca, fcc Ir and hcp Zn.", "Our list of phases has no other structure of this formula, so none was compared."], "values": {"formation_energy_eV_per_atom": -0.339, "energy_above_hull_meV_per_atom": 35, "cohesive_energy_eV_per_atom": 2.75, "band_gap_eV": 0.0, "states_at_fermi_level_per_eV_per_atom": 0.43, "unenhanced_sommerfeld_coefficient_mJ_per_K2_per_mol_of_atoms": 1.03, "density_g_per_cm3": 7.3, "volume_Å3_per_atom": 17.75, "magnetic_order": "none", "formation_energy_with_spin_orbit_eV_per_atom": -0.335, "band_gap_with_spin_orbit_eV": 0.0, "states_at_fermi_level_with_spin_orbit_per_eV_per_atom": 0.44, "dimensions_of_bonding": 3, "is_polar": false, "nearest_neighbours_Å": {"Zn–Zn": 2.51, "Ir–Zn": 2.6, "Ca–Zn": 2.97, "Ca–Ir": 3.02}, "neighbours": {"Ca1": "12 Zn (4 at 2.97 and 8 at 3.25 Å)", "Ca2": "2 Ir at 3.02 Å and 14 Zn at 3.08 to 3.48 Å", "Ir": "8 Zn (2 at 2.60, 4 at 2.64 and 2 at 2.71 Å) and 2 Ca at 3.02 Å", "Zn1": "4 Zn at 2.53 Å, 4 Ir at 2.71 Å and 4 Ca at 3.29 Å", "Zn2": "5 Zn (3 at 2.51 to 2.53 and 2 at 2.90 to 3.07 Å), 2 Ir at 2.64 Å and 4 Ca (1 at 2.97, 2 at 3.08 and 1 at 3.48 Å)", "Zn3": "4 Zn (2 at 2.51, 1 at 2.64 and 1 at 2.90 Å), 1 Ir at 2.60 Å and 5 Ca (2 at 3.10, 2 at 3.25 and 1 at 3.27 Å)"}, "shortest_distances_of_other_pairs_Å": {"Ir–Ir": 3.36, "Ca–Ca": 3.91}, "lowest_mixture_of_other_formulas": [{"formula": "CaIrZn2", "space_group": "Pnma", "share_of_atoms": 0.571, "formation_energy_eV_per_atom": -0.457, "structure_is_by_analogy": true}, {"formula": "CaZn5", "space_group": "P6/mmm", "share_of_atoms": 0.429, "formation_energy_eV_per_atom": -0.263, "structure_is_from": "the Materials Project"}], "energy_above_that_mixture_meV_per_atom": 35}, "structure": {"cell": {"a": 4.245, "b": 9.112, "c": 12.85}, "sites": [["Ca", "2a", 0, 0, 0], ["Ca", "4i", 0, 0, 0.3045], ["Ir", "4h", 0, 0.1841, 0.5], ["Zn", "2d", 0.5, 0, 0.5], ["Zn", "8l", 0, 0.2791, 0.1195], ["Zn", "8l", 0, 0.3554, 0.3385]], "relaxed_in": "r²SCAN", "before_relaxation": {"source": "a calculated one from the Open Quantum Materials Database", "space_group": "Immm", "cell": {"a": 4.28, "b": 9.19, "c": 12.918}, "sites": [["Ca", "2a", 0, 0, 0], ["Ca", "4i", 0, 0, 0.3069], ["Ir", "4h", 0, 0.1879, 0.5], ["Zn", "2d", 0.5, 0, 0.5], ["Zn", "8l", 0, 0.2789, 0.1212], ["Zn", "8l", 0, 0.3569, 0.3357]]}}, "notes_on_the_results": {"notes": ["The relaxed crystal is itself among the listed phases, one from OQMD.", "No lower state came from starting with parallel or opposed spins."]}, "run_times": {"relaxation_and_ground_state": ["The learned potential PET-MAD, first guess at the structure, which DFT may not use (14 atoms): 17 s on 4 vCPUs (Intel Xeon).", "r²SCAN single point, 8 runs (14 atoms): from 12 s (135 k-points, light settings) to 48 s (135 k-points, spin-polarised, light settings) on 4 vCPUs (AMD EPYC), summing to 3.5 min.", "r²SCAN single point, 5 runs: from 14 s (14 atoms, 400 k-points) to 25 s (28 atoms, 80 k-points, spin-polarised, light settings) on 16 vCPUs (AMD EPYC), summing to 1.8 min.", "r²SCAN relaxation, 2 runs (14 atoms): 11 s (144 k-points, 5 steps) and 13 s (400 k-points, 4 steps) on 16 vCPUs (AMD EPYC).", "r²SCAN single point with band energies (14 atoms, 189 k-points, bands at 161 k-points): 22 s on 16 vCPUs (AMD EPYC).", "r²SCAN single point with density of states (14 atoms, 135 k-points, 1,080-point k-mesh for the density of states): 20 s on 16 vCPUs (AMD EPYC).", "r²SCAN+SOC single point with density of states (14 atoms, 135 k-points, 1,080-point k-mesh for the density of states): 67 s on 16 vCPUs (AMD EPYC).", "Together these used 79 vCPU-minutes."]}}